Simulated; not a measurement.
{"material": "amorphous C₄₀Si₃₈H₂₂ at 1.914 g/cm³", "family": "covalent amorphous films", "design": {"base": "Si", "second": "C", "second_percent": 40, "third": "H", "third_percent": 22, "fourth": null, "fourth_percent": 0, "packing": 79}, "nominal_atomic_percent": {"C": 40.0, "H": 22.0, "Si": 38.0}, "method": "One cell of this glass, which learned potentials quenched from the melt and DFT then relaxed. One cell's values scatter about the glass's. Springs hindered gas molecules from forming while it was hot, and where there is Si they also hinder any O from bonding to C or H. The density is an input. So fast a quench leaves far more dangling bonds than a real film has, and the composition may really crystallise or unmix. VASP then calculated the cells in r²SCAN+rVV10 at one k-point, without spin. A cell counts as relaxed if no force is over 0.15 eV/Å. A learned potential proposes how the ions follow a strain or a field, and directions in which it slides are pinned. That can leave one cell's modulus a fifth too high. The moduli are Voigt's averages, an upper bound. Neighbours are counted within 0.4 Å of the sum of their covalent radii but not across four-membered rings, and their means are over the atoms other than hydrogen. The mean bond length averages each kind of bond's median, and leaves out bonds to hydrogen. The formation energy is from the elements' crystals and molecules, whose runs had their own cutoff and k-meshes, with no correction. The electrons' responses are plain r²SCAN's. The spectrum is of independent electrons on a finer mesh, with the empty bands raised by HSE06's shift. The index is at 633 nm, from ε∞ in a finite field, with that spectrum's dispersion. A defect's absorption can pull a cell's index below √ε∞.", "check_against_measurements": {"summary": "Against measurements on deposited films, at their measured densities, this method's mean error, and its root-mean-square error in a change, were: Young's modulus 15% high and 31% (9 cases, and 4 with no value); index 31% high and 76% (10 cases, and 7 with no value); dielectric constant κ 4% low and 23% (13 cases, and 1 with no value). Over amorphous materials of all sorts, they were 1% high and 2% for 50 bond lengths, and 1% high and 13% for 53 coordination numbers. The index did no better than predicting no change. No formation energy or thermal conductivity was compared.", "properties": {"Young's modulus": {"bar": "missed, with an error in a change of 31%, against a bar of 22% and 143% for predicting no change", "least_change_taken_as_resolved": "37%"}, "dielectric constant κ": {"bar": "missed, with an error in a change of 23%, against a bar of 15% and 40% for predicting no change", "least_change_taken_as_resolved": "27%"}, "mean bond length": {"bar": "missed, with an error in a change of 2.7% among films, against a bar of 2% and 22% for predicting no change", "least_change_taken_as_resolved": "4%"}, "mean coordination number": {"bar": "missed, with an error in a change of 13% (15% among films), against a bar of 10% and 69% for predicting no change", "least_change_taken_as_resolved": "17%"}}, "failed": {"refractive index": "an error in a change of 76%, against a bar of 3.5% and 18% for predicting no change"}}, "atoms_in_the_cell": {"C": 48, "H": 26, "Si": 45}, "density_g_per_cm3": 1.914, "youngs_modulus_gpa": 116.396, "mean_coordination": 3.957, "mean_bond_length_angstrom": 1.899, "formation_energy_ev_per_atom": 0.123, "pressure_gpa": -2.496, "bulk_modulus_gpa": 61.777, "shear_modulus_gpa": 49.072, "hse06_gap_between_levels_at_gamma_ev": 0.684, "failures": ["It gave no response to a field. Its gap in r²SCAN is under 0.25 eV, which is too narrow for a finite field."], "structure_from_the_learned_potential": {"cubic_cell_side_angstrom": 11.743, "positions_angstrom": {"C": [[1.567, 4.496, 0.661], [8.9, 10.452, 2.027], [6.77, 9.811, 11.703], [1.196, 6.963, 7.7], [6.731, 0.643, 1.808], [1.66, 0.673, 2.077], [1.012, 8.797, 10.336], [10.686, 6.08, 0.085], [8.42, 0.578, 4.379], [10.975, 8.27, 2.164], [10.341, 0.061, 6.422], [3.714, 7.406, 6.442], [3.923, 9.646, 11.183], [3.99, 0.943, 8.226], [4.137, 10.166, 0.944], [0.088, 1.839, 11.155], [8.411, 9.463, 4.836], [2.831, 9.789, 8.269], [8.8, 9.891, 8.635], [7.381, 7.354, 10.272], [0.87, 7.824, 4.623], [10.979, 11.229, 9.402], [5.1, 10.037, 5.971], [0.973, 1.438, 4.714], [5.418, 0.661, 10.747], [2.826, 4.205, 7.636], [5.78, 10.564, 8.741], [3.383, 8.775, 3.471], [6.993, 0.251, 4.614], [11.232, 10.778, 3.739], [6.141, 9.492, 2.852], [2.066, 9.359, 2.799], [11.645, 9.21, 7.258], [2.069, 0.06, 10.507], [2.947, 6.928, 9.708], [2.841, 2.773, 10.149], [3.949, 0.075, 3.535], [8.134, 7.609, 1.616], [1.81, 7.5, 10.875], [10.301, 7.187, 9.126], [9.683, 9.028, 11.264], [10.194, 1.433, 2.107], [0.577, 4.865, 9.869], [0.9, 1.774, 7.98], [8.659, 0.385, 11.27], [5.001, 7.342, 0.79], [11.419, 11.051, 0.567], [2.277, 10.015, 5.489]], "H": [[0.279, 2.682, 7.995], [7.916, 6.646, 2.095], [8.697, 8.591, 5.43], [3.764, 6.319, 6.352], [2.639, 4.554, 0.855], [0.853, 2.52, 4.855], [6.558, 7.536, 9.571], [5.482, 2.346, 3.633], [6.057, 7.613, 5.052], [3.886, 4.471, 7.673], [3.558, 3.596, 10.246], [3.099, 2.744, 3.492], [10.114, 2.603, 5.413], [1.585, 6.661, 2.093], [2.505, 4.334, 6.597], [10.482, 5.236, 0.76], [7.105, 2.7, 11.626], [7.577, 6.279, 10.224], [10.41, 8.019, 3.074], [9.503, 4.55, 9.748], [8.192, 2.031, 6.745], [1.07, 4.277, 1.605], [6.248, 7.95, 7.392], [5.05, 6.304, 1.131], [10.072, 2.509, 2.276], [10.535, 6.804, 6.17]], "Si": [[1.174, 3.375, 10.918], [5.711, 0.895, 3.408], [7.367, 10.677, 7.888], [3.886, 10.324, 4.625], [1.114, 0.49, 0.344], [2.875, 10.908, 2.109], [6.886, 10.501, 5.587], [6.888, 1.24, 0.05], [2.8, 7.879, 8.043], [0.062, 7.549, 6.275], [8.51, 10.328, 0.207], [5.968, 10.627, 1.461], [0.944, 9.751, 4.272], [3.699, 7.76, 11.215], [0.517, 0.814, 9.588], [4.689, 8.655, 2.178], [10.392, 0.954, 0.292], [10.416, 10.457, 7.763], [1.455, 10.316, 7.058], [5.829, 0.788, 8.875], [0.484, 0.659, 6.471], [7.895, 9.124, 2.928], [5.367, 8.198, 6.223], [8.551, 0.477, 2.539], [9.884, 7.627, 0.786], [0.041, 0.73, 3.161], [11.274, 9.901, 10.868], [0.817, 5.951, 11.456], [4.315, 10.776, 7.658], [10.725, 10.118, 2.06], [2.429, 10.055, 10.087], [0.087, 8.04, 8.753], [10.537, 5.603, 9.96], [2.658, 8.159, 5.083], [0.941, 7.826, 2.73], [9.232, 1.487, 5.851], [2.566, 1.365, 3.573], [3.622, 1.089, 10.222], [1.84, 5.524, 8.701], [2.689, 2.412, 8.253], [5.506, 10.458, 10.537], [9.111, 11.594, 9.547], [6.801, 7.942, 0.24], [9.701, 10.889, 4.854], [8.977, 8.276, 9.696]]}}, "structure_relaxed_by_dft": {"cubic_cell_side_angstrom": 11.743, "positions_angstrom": {"C": [[1.58, 4.506, 0.662], [8.927, 10.474, 2.022], [6.782, 9.821, 11.713], [1.175, 6.963, 7.705], [6.734, 0.691, 1.783], [1.651, 0.7, 2.096], [1.013, 8.788, 10.34], [10.68, 6.092, 0.074], [8.37, 0.51, 4.341], [10.984, 8.275, 2.163], [10.33, 0.068, 6.429], [3.698, 7.389, 6.458], [3.927, 9.643, 11.197], [4.009, 0.916, 8.212], [4.143, 10.197, 0.952], [0.1, 1.845, 11.15], [8.424, 9.421, 4.842], [2.801, 9.781, 8.274], [8.791, 9.959, 8.656], [7.361, 7.386, 10.27], [0.871, 7.831, 4.618], [11.033, 11.214, 9.409], [5.074, 10.011, 5.99], [0.955, 1.445, 4.724], [5.458, 0.641, 10.713], [2.813, 4.215, 7.62], [5.735, 10.453, 8.743], [3.407, 8.806, 3.496], [6.978, 0.149, 4.549], [11.23, 10.777, 3.745], [6.178, 9.599, 2.86], [2.069, 9.364, 2.791], [11.617, 9.193, 7.247], [2.097, 0.064, 10.515], [2.939, 6.924, 9.718], [2.857, 2.773, 10.136], [3.939, 0.106, 3.538], [8.134, 7.633, 1.635], [1.817, 7.501, 10.879], [10.26, 7.174, 9.087], [9.695, 9.037, 11.261], [10.2, 1.449, 2.124], [0.563, 4.87, 9.872], [0.908, 1.774, 7.978], [8.672, 0.423, 11.271], [5.02, 7.375, 0.845], [11.442, 11.062, 0.578], [2.27, 10.023, 5.496]], "H": [[0.309, 2.702, 8.016], [7.921, 6.664, 2.114], [8.708, 8.527, 5.411], [3.71, 6.298, 6.362], [2.659, 4.568, 0.842], [0.836, 2.53, 4.883], [6.529, 7.609, 9.586], [5.546, 2.336, 3.746], [6.002, 7.63, 4.982], [3.874, 4.505, 7.643], [3.569, 3.61, 10.211], [3.1, 2.783, 3.546], [9.979, 2.556, 5.284], [1.593, 6.645, 2.089], [2.477, 4.34, 6.58], [10.494, 5.254, 0.771], [7.137, 2.733, 11.557], [7.54, 6.305, 10.185], [10.415, 8.03, 3.077], [9.482, 4.541, 9.744], [8.134, 1.967, 6.735], [1.092, 4.294, 1.619], [6.303, 7.911, 7.325], [5.069, 6.347, 1.226], [10.077, 2.529, 2.284], [10.537, 6.776, 6.131]], "Si": [[1.186, 3.386, 10.916], [5.685, 0.899, 3.374], [7.296, 10.624, 7.882], [3.876, 10.348, 4.63], [1.142, 0.51, 0.346], [2.866, 10.918, 2.121], [6.87, 10.413, 5.597], [6.906, 1.275, 0.013], [2.782, 7.871, 8.051], [0.058, 7.541, 6.267], [8.52, 10.324, 0.221], [5.976, 10.697, 1.419], [0.945, 9.749, 4.271], [3.696, 7.748, 11.241], [0.561, 0.821, 9.598], [4.692, 8.705, 2.195], [10.424, 0.966, 0.31], [10.426, 10.47, 7.76], [1.436, 10.299, 7.067], [5.852, 0.695, 8.821], [0.485, 0.665, 6.479], [7.929, 9.144, 2.919], [5.345, 8.16, 6.209], [8.565, 0.497, 2.51], [9.89, 7.633, 0.798], [0.031, 0.738, 3.172], [11.312, 9.883, 10.901], [0.823, 5.96, 11.452], [4.28, 10.731, 7.66], [10.741, 10.119, 2.065], [2.438, 10.049, 10.099], [0.065, 8.032, 8.757], [10.521, 5.597, 9.959], [2.655, 8.171, 5.098], [0.952, 7.823, 2.72], [9.176, 1.429, 5.836], [2.557, 1.398, 3.584], [3.644, 1.085, 10.195], [1.838, 5.523, 8.706], [2.703, 2.422, 8.234], [5.494, 10.439, 10.543], [9.227, 11.463, 9.685], [6.8, 7.95, 0.251], [9.718, 10.848, 4.87], [8.972, 8.27, 9.71]]}}, "run_times": ["melt and quenches on learned NEPs in LAMMPS, and an anneal on PET-MAD-S 1.6, 6 runs (118 to 119 atoms): 2,684 to 7,940 s each on 4 vCPUs (AMD EPYC, Intel Xeon).", "r²SCAN+rVV10 relaxation in VASP, 6 runs (118 to 119 atoms): 755 to 1,338 s each on 16 vCPUs (AMD EPYC).", "r²SCAN response to a field in VASP, 3 runs (118 atoms): 1,147 to 2,226 s each on 16 vCPUs (AMD EPYC).", "r²SCAN response to a field in VASP (again, by damped steps, as the Born charges had missed their sum rule), 3 runs (118 atoms): 2,892 to 3,806 s each on 16 vCPUs (AMD EPYC, Intel Xeon).", "r²SCAN+rVV10 force constants in VASP, 3 runs (118 atoms): 438 to 1,212 s each on 16 vCPUs (AMD EPYC, Intel Xeon).", "r²SCAN+rVV10 elastic constants in VASP, 6 runs (118 to 119 atoms): 1,016 to 5,259 s each on 16 vCPUs (AMD EPYC, Intel Xeon).", "HSE06 levels in VASP, 4 runs (118 to 119 atoms): 101 to 155 s each on 16 vCPUs (AMD EPYC, Intel Xeon).", "r²SCAN optical spectrum in VASP, 4 runs (118 to 119 atoms): 497 to 925 s each on 16 vCPUs (AMD EPYC).", "r²SCAN response to a field in VASP, with no result: 109 s on 16 vCPUs (AMD EPYC)."]}